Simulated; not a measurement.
{"formula": "TlBaSrYCu2O7", "space_group": "Pm", "property": "effective masses", "method": {"name": "r²SCAN without spin–orbit coupling or phonons, as the bare bands' conductivity masses, averaged over each edge's carriers at 300 K", "program": "The DFT code and BoltzTraP2 26.3.1", "known_error": "We have no test on magnets, whose masses depend strongly on the functional."}, "notes": ["A carrier's mass is the harmonic mean over directions.", "The distance to the next band is the least at one k-point, among the states within 0.1 eV of the edge.", "The moments are held in their order, which a real crystal may have lost at 300 K. Another order, even of nearly the same energy, can halve or double a heavy mass.", "Values are capped at 50 mₑ. A heavier mass is only rough, and the interpolation's noise can make it far too light.", "The remaining notes are on the crystal's structure and ground state.", "r²SCAN can choose the wrong magnetic order, or give one to a crystal that really has none."], "caution": "Some of these results are doubtful; see the notes after them.", "structure": {"cell": {"a": 3.837, "b": 3.82, "c": 12.285, "beta": 90.15}, "sites": [["Tl", "1a", 0, 0, 0], ["Ba", "1b", 0.4436, 0.5, 0.7865], ["Sr", "1b", 0.4424, 0.5, 0.2033], ["Y", "1b", 0.4417, 0.5, 0.4868], ["Cu", "1a", 0.9405, 0, 0.3536], ["Cu", "1a", 0.9426, 0, 0.6164], ["O", "1a", 0.4404, 0, 0.3689], ["O", "1a", 0.4425, 0, 0.6034], ["O", "1a", 0.9196, 0, 0.1692], ["O", "1a", 0.9328, 0, 0.8298], ["O", "1b", 0.3573, 0.5, 0.0036], ["O", "1b", 0.9415, 0.5, 0.3696], ["O", "1b", 0.9432, 0.5, 0.6032]], "relaxed_in": "r²SCAN", "starting_structure": "a calculated one from the Materials Project"}, "values": {"electron_mass_mₑ": 1.1, "electron_masses_by_direction_mₑ": {"along b": 0.71, "along a": 0.74, "along c": "over 50"}, "electron_density_of_states_mass_mₑ": 1.7, "effective_density_of_conduction_states_at_300_K_per_cm3": 5.5e+19, "distance_to_the_next_conduction_band_of_its_spin_eV": 0.14, "hole_mass_mₑ": 0.64, "hole_masses_by_direction_mₑ": {"along a": 0.43, "along b": 0.43, "along c": "over 50"}, "hole_density_of_states_mass_mₑ": 2.1, "effective_density_of_valence_states_at_300_K_per_cm3": 7.4e+19, "distance_to_the_next_valence_band_of_its_spin_eV": 0.12}, "ground_state": {"method": "r²SCAN", "program": "dft", "energy_above_hull_meV_per_atom": 0, "magnetic_order": "antiferromagnetic"}, "notes_on_the_results": {"notes": ["Electrons: 0.71 mₑ along b, 0.74 along a and 120 along c, with a harmonic mean of 1.08. Their density-of-states mass, with all bands and valleys, is 1.69 mₑ. At the edge's own wavevector, the next band of its spin lies 0.14 eV higher. Among the states within 0.1 eV of the edge, that vertical distance is no smaller.", "Holes: 0.43 mₑ along a, 0.43 along b and 8000 along c, with a harmonic mean of 0.64. Their density-of-states mass, with all bands and valleys, is 2.07 mₑ. At the edge's own wavevector, the next band of its spin lies 0.12 eV lower. Among the states within 0.1 eV of the edge, that vertical distance is no smaller.", "The gap of these bands, 0.32 eV, is well under HSE06's, 2.26, but HSE06 can overstate the gaps of such compounds, so either may be the nearer.", "The magnetic cell is twice as large as the crystal's primitive cell. That folds the bands, so the next band can be the same one, brought from another wavevector.", "The remaining notes are on the crystal's structure and ground state.", "Without a U, the gap in r²SCAN of a compound with moments on an open d shell can be several times too narrow."]}, "run_times": {"this_property": ["r²SCAN single point with band energies, 7 runs (26 atoms, 100 k-points, spin-polarised): from 27 s (bands at 1 k-point) to 6.2 min (bands at 261 k-points) on 16 vCPUs, summing to 22 min.", "BoltzTraP2, band interpolation and Boltzmann transport (26 atoms, 8 bands, 753 irreducible k-points): 28 s on 4 vCPUs (AMD EPYC).", "Together these used 6.0 vCPU-hours."]}}